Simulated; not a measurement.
{"property": "XPS core-level shifts at a defect", "host": "α-quartz SiO₂", "formula": "SiO2", "space_group": "P3_221", "defect": "Al on a site of Si next to S on a site of O", "symbol": "Al_Si–S_O(-1)", "charge": -1, "series": ["Core-level shifts of Al in α-quartz SiO₂", "Core-level shifts of S in α-quartz SiO₂", "Core-level shifts of the host's atoms around a guest on a site of Si next to S on a site of O in α-quartz SiO₂"], "method": "Every value is calculated by DFT, and not measured, in the plane-wave PAW program VASP 6.6.1. The cell has 144 sites, on a lattice from r²SCAN in our DFT code, with one mean-value k-point, a cutoff of 410 eV and the PAW files Al_GW, O, S_GW and Si_GW. The start is the lowest state of this charge in an earlier search of many sites, shapes and spins, in r²SCAN and HSE06. Its relaxation is in the meta-GGA r²SCAN, as a closed shell. That state's bonds, charges and core levels are used to choose at most three atoms, within 5.5 Å of the defect. On that structure, r²SCAN, the screened hybrid HSE06 and the GGA PBEsol give each one's binding energy as the difference of two total energies (ΔSCF), without and with a whole core hole. Its electron leaves the cell, the valence electrons relax, and the atoms and the other core electrons are held. The hole has no spin, and there is no spin–orbit coupling. Such an energy holds a constant of the PAW file, so only its shift is given, from a reference in the same supercell. Our own code aligns each cell with the perfect one by its far atoms' core levels, and takes out the potential of a charged defect's images, as Kumagai and Oba's point charges (Phys. Rev. B 89, 195205) in the crystal's calculated static permittivity. Bader charges are from critic2, with the smooth valence density summed in the whole density's basins, so they can differ from all-electron ones. The warm-ups start from neutral atoms' density, which in a charged cell draws a harmless warning from VASP's mixer (BRMIX).", "definitions": "A positive shift is to a higher binding energy. It's that between two peaks of one sample, with one Fermi level, in the limit of few defects. A defect that moves the Fermi level also moves all the peaks together, which isn't counted. A charged defect's own potential is counted, with no screening by free carriers or by a nearby defect of the other sign. The initial-state part is from the Kohn–Sham core level in the ground state, and the screening part is the rest, which is negative where the electrons screen the hole better than at the reference. The final state is the one that an SCF with a closed shell reached, and there are no satellites, widths or intensities. Few atoms lie beside a dilute defect, so a shift doesn't show that its peak could be seen. A small v is a vacancy.", "lab_check": "This method missed its lab check, whose mark was a mean miss of 25%. On 36 shifts of a host's atom with one or two known bonds changed, r²SCAN's mean miss was 0.63 eV, or 56% of the measured shifts' mean size (59% in HSE06 and 52% in PBEsol). Of the 34 that were measured at 0.3 eV or more, it gave 33 the right sign and 1 almost no shift, but it gave the smaller shift of Si–H in silicon the wrong sign. All are lines of O, C, Si, Ge or As, so no metal's line was checked, and none was measured at a lone defect in a bulk crystal. They are of the same bond at a surface, at an interface or in a film, where its strain, screening and charge differ. Our shift was too large in 13 of the 14 where our defect was charged (mostly O–H), and too small in 15 of the 22 where it was neutral. On 6 shifts between two forms of a guest, mostly in heavily doped or implanted samples, r²SCAN's mean miss was 2.55 eV (89%), with every sign right. Most of that miss is from two shifts in SiO₂ between forms of opposite charge, which it made about 2.5 times too large.", "known_error": "In our tests in r²SCAN, a cell about twice as large moved 35 shifts at 16 charged defects by a mean 0.02 eV (1.5% of their mean size) and at most 0.08, and 12 shifts at 6 neutral ones by a mean 0.04 eV (6%) and at most 0.15, at a deep defect in silicon. A cutoff of 600 eV with harder PAW files for the light elements moved 20 shifts by a mean 0.01 eV (0.7%). Like atoms' core levels in the perfect cells differ by up to 0.04 eV, and mostly by under 0.01, so a shift of under 0.1 eV means little. Searching 61 defects again, with three times the random moves, found a lower state at 7 of their 183 stable charges (4%).", "notes": ["In our tests on a few gas molecules, the frozen core of this PAW file for Al put two Al 2p shifts a mean 0.15 eV (12%) off all-electron ΔSCF's in PySCF.", "In our tests on a few gas molecules, the frozen core of this PAW file for S made S 2p shifts about 6% larger than all-electron ΔSCF's in PySCF."], "lines": [{"line": "Al 2p", "atom": "Al1", "which": "the defect's own Al", "neighbours_in_r²SCAN": "3 O at 1.71 to 1.73 Å and 1 S at 2.21 Å", "Bader_charge_in_r²SCAN_e": 2.46, "against": "the line of Al_Si(-1) in the same crystal", "shift_eV": {"r²SCAN": 0.09, "HSE06": 0.1, "PBEsol": 0.08}, "agreement_between_methods": "The three methods agree that it's within 0.1 eV of zero. They span 0.02 eV.", "parts_in_r²SCAN_eV": {"initial_state": 0.41, "screening": -0.32}, "alignment_and_images_included_in_r²SCAN_eV": 0.09, "reference_sites_in_r²SCAN": [{"neighbours": "4 O at 1.73 Å", "Bader_charge_e": 2.49}]}, {"line": "S 2p", "atom": "S2", "which": "the defect's own S", "neighbours_in_r²SCAN": "1 Si at 2.03 Å and 1 Al at 2.21 Å", "Bader_charge_in_r²SCAN_e": -1.44, "against": "the line of S_O(0) in the same crystal", "shift_eV": {"r²SCAN": -1.79, "HSE06": -1.81, "PBEsol": -1.73}, "agreement_between_methods": "The three methods agree on the sign. They span 0.08 eV, or 5% of their mean size.", "parts_in_r²SCAN_eV": {"initial_state": -1.76, "screening": -0.03}, "alignment_and_images_included_in_r²SCAN_eV": -0.74, "reference_sites_in_r²SCAN": [{"neighbours": "2 Si at 2.07 to 2.08 Å", "Bader_charge_e": -1.39}]}, {"line": "O 1s", "atom": "O5", "which": "the O whose bonds the defect changes most, or one of several such, which is on or near a site of its own, 1.7 Å from the nearest part of the defect", "neighbours_in_r²SCAN": "1 Si at 1.58 Å and 1 Al at 1.73 Å", "Bader_charge_in_r²SCAN_e": -1.62, "against": "the line of O in the perfect crystal", "shift_eV": {"r²SCAN": -2.29, "HSE06": -2.3, "PBEsol": -2.22}, "agreement_between_methods": "The three methods agree on the sign. They span 0.08 eV, or 4% of their mean size.", "parts_in_r²SCAN_eV": {"initial_state": -2.09, "screening": -0.2}, "alignment_and_images_included_in_r²SCAN_eV": -0.65, "reference_sites_in_r²SCAN": [{"neighbours": "2 Si at 1.61 to 1.62 Å", "Bader_charge_e": -1.62}]}], "structure_in_r²SCAN": {"shape": "One Al lies on a 4-fold site of Si, with 3 O at 1.71 to 1.73 Å and 1 S at 2.21 Å. One S lies 0.63 Å from a 2-fold site of O, with 1 Si at 2.03 Å and 1 Al at 2.21 Å. Those two atoms are 2.21 Å apart.", "largest_force_eV_per_Å": 0.02, "triplet_above_the_closed_shell_at_this_structure_and_k_point_eV": 5.69, "nearest_and_most_shifted_atoms": {"columns": "atom, x, y and z (Å from the defect's middle), Bader charge (e), and initial-state shift (eV; Al 2p, O 1s, S 2p and Si 2p) from its own site in the perfect crystal, or for one of the defect's own atoms from its reference", "rows": ["Al1 0.519 0.610 -0.761 +2.46 +0.41", "S2 -0.519 -0.609 0.762 -1.44 -1.76", "O3 -0.270 2.073 -1.181 -1.62 -1.94", "O4 2.083 0.803 -0.060 -1.62 -2.01", "O5 0.547 -0.452 -2.127 -1.62 -2.09", "Si6 -2.310 0.205 1.246 +3.11 -1.13", "O7 -3.181 -1.026 1.842 -1.63 -0.95", "Si8 -1.191 2.537 -2.384 +3.22 -1.21", "Si9 1.376 -1.735 -2.523 +3.22 -1.26", "O10 -2.218 1.360 2.389 -1.62 -0.85", "O11 2.320 -1.185 1.797 -1.62 -0.91", "Si12 2.884 0.208 1.173 +3.22 -1.23", "O13 -3.161 0.819 0.005 -1.62 -0.88", "O14 0.493 -3.032 2.409 -1.62 -0.72", "O15 -0.698 -3.641 0.090 -1.62 -0.70", "O16 0.457 -0.719 3.715 -1.62 -0.83"]}, "references": {"Al_Si(-1)": "One Al lies on a 4-fold site of Si, with 4 O at 1.73 Å.", "S_O(0)": "One S lies 0.62 Å from a 2-fold site of O, with 2 Si at 2.07 to 2.08 Å."}, "primitive_cell_Å": ["4.9192 0.0000 0.0000", "-2.4596 4.2602 0.0000", "0.0000 0.0000 5.4160"], "supercell_matrix": [[-2, 1, 0], [-2, -3, 0], [2, 1, 2]], "nearest_image_Å": 13}, "run_times": ["r²SCAN relaxation in VASP, with core levels and a triplet's single point, 2 runs (144 atoms): 1,384 to 1,461 s each on 16 vCPUs (AMD EPYC, Intel Xeon).", "r²SCAN relaxation of the perfect cell in VASP, with core levels and Bader charges (144 atoms): 271 s on 16 vCPUs (Intel Xeon).", "r²SCAN relaxation in VASP, with core levels, a triplet's single point and Bader charges (144 atoms): 1,072 s on 16 vCPUs (AMD EPYC).", "r²SCAN single point in VASP, and its Bader charges in critic2, 4 runs (144 atoms): 183 to 251 s each on 16 vCPUs (AMD EPYC).", "r²SCAN single points without a core hole and with each, in VASP, from a semilocal warm-up, 4 runs (144 atoms): 248 to 432 s each on 16 vCPUs (AMD EPYC).", "HSE06 single point without a core hole, in VASP, from a semilocal warm-up, 4 runs (144 atoms): 527 to 873 s each on 16 vCPUs (AMD EPYC).", "HSE06 single point with a core hole, in VASP, from a semilocal warm-up, 6 runs (144 atoms): 463 to 1,443 s each on 16 vCPUs (AMD EPYC, Intel Xeon).", "PBEsol single points without a core hole and with each, in VASP, from a semilocal warm-up, 4 runs (144 atoms): 157 to 233 s each on 16 vCPUs (AMD EPYC).", "PBEsol single point without a core hole, in VASP, from a semilocal warm-up (144 atoms): 74 s on 16 vCPUs (Intel Xeon)."]}